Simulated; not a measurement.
{"formula": "Sc2Zn4Al3", "space_group": "Cmce", "property": "Bader charges", "method": {"name": "r²SCAN, with Bader's analysis of the density", "program": "our DFT code", "known_error": "In our tests on over 100 crystals, our DFT code's and VASP's mean charges of an element differed by 0.01 e in the median, and by about 0.3 e at most, in perchlorates, where our DFT code's match a calculation with all the electrons."}, "notes": ["Sites are numbered by element in the order of the structure's list, and are given only where an element's atoms differ by 0.05 e or more.", "A Bader charge is not an oxidation state: in a salt it's usually smaller, and in an alloy it also counts how the atoms share the space.", "Our own script averages the atoms' charges, and gives any maximum of the density on a bond between two like atoms of a non-metal or metalloid to those atoms.", "Electrons between the atoms, as in an electride, count as an atom's unless the density has a maximum there."], "structure": {"cell": {"a": 5.51, "b": 15.069, "c": 7.295}, "sites": [["Sc", "8f", 0, 0.0984, 0.3927], ["Zn", "8e", 0.25, 0.4306, 0.25], ["Zn", "8f", 0, 0.1677, 0.0134], ["Al", "4a", 0, 0, 0], ["Al", "8e", 0.25, 0.2598, 0.25]], "relaxed_in": "r²SCAN", "starting_structure": "a calculated one from the Alexandria database"}, "values": {"mean_charges_e": {"Sc": 1.47, "Zn": -1.2, "Al": 0.63}, "charges_of_unlike_sites_e": {"Al1": 0.96, "Al2": 0.46}, "mean_basin_volumes_Å3": {"Sc": 12.6, "Zn": 21.2, "Al": 13.9}}, "ground_state": {"method": "r²SCAN", "program": "our DFT code", "energy_above_hull_meV_per_atom": 81, "magnetic_order": "none"}, "run_times": {"this_property": ["Our DFT code, r²SCAN single point with Bader charges (18 atoms, 320 k-points): 24 s on 16 vCPUs (AMD EPYC)."]}}